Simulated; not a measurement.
{"formula": "SrCo2AsP", "space_group": "I4mm", "property": "band gap", "method": {"name": "HSE06, without phonons or spin–orbit coupling", "program": "dft", "known_error": "In our tests HSE06 closed several narrow gaps, of up to 0.3 eV, and an optical one of 0.75 eV. A zero can also be false where the real crystal has a lower symmetry."}, "notes": ["The run keeps the crystal's symmetry, so it could miss a gap that needs orbitals or charges to order.", "The remaining notes are on the crystal's structure and ground state.", "r²SCAN puts the magnetic metals Cr, Fe and Co too low in energy beside many of their compounds, so one that has been made can seem unstable, most of all where that element is among its competing phases.", "r²SCAN can give a metal moments that are too large, or that the real one lacks, and can choose the wrong order."], "caution": "Some of these results are doubtful; see the notes after them.", "values": {"band_gap_eV": 0.0, "sizes_of_the_largest_moments_within_atomic_spheres_μB": {"Co": 1.1}}, "structure": {"cell": {"a": 3.867, "c": 11.555}, "sites": [["Sr", "2a", 0, 0, 0], ["Co", "4b", 0, 0.5, 0.2399], ["As", "2a", 0, 0, 0.3497], ["P", "2a", 0, 0, 0.6516]], "relaxed_in": "r²SCAN", "starting_structure": "a calculated one from the Open Quantum Materials Database"}, "ground_state": {"method": "r²SCAN", "program": "dft", "energy_above_hull_meV_per_atom": 63, "band_gap_eV": 0.0, "magnetic_order": "ferromagnetic", "kind_of_order_is_decided_in_this_method": false}, "notes_on_the_results": {"notes": ["Neither spin has a gap at the Fermi level in HSE06.", "HSE06's run for the gap ends with other moments than the ground state's: the net moment per formula unit goes from 1.18 to 1.85 μB.", "The remaining notes are on the crystal's structure and ground state.", "The magnetic order is undecided, since the lowest states are too close to rank with confidence."]}, "run_times": {"this_property": ["HSE06 single point with band energies (5 atoms, 243 k-points, bands at 9 k-points, spin-polarised): 97 s on 16 vCPUs (Intel Xeon).", "HSE06 single point (5 atoms, 243 k-points, spin-polarised): 31 s on 16 vCPUs (AMD EPYC).", "Together these used 34 vCPU-minutes."]}}